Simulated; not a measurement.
{"formula": "Cr4Rh3Pt", "space_group": "Pmma", "property": "Bader charges", "method": {"name": "r²SCAN, with Bader's analysis of the density", "program": "our DFT code", "known_error": "In our tests on over 100 crystals, our DFT code's and VASP's mean charges of an element differed by 0.01 e in the median, and by about 0.3 e at most, in perchlorates, where our DFT code's match a calculation with all the electrons."}, "notes": ["Sites are numbered by element in the order of the structure's list, and are given only where an element's atoms differ by 0.05 e or more.", "A Bader charge is not an oxidation state: in a salt it's usually smaller, and in an alloy it also counts how the atoms share the space.", "Our own script averages the atoms' charges, and gives any maximum of the density on a bond between two like atoms of a non-metal or metalloid to those atoms.", "Electrons between the atoms, as in an electride, count as an atom's unless the density has a maximum there.", "The values leave out spin–orbit coupling.", "The remaining notes are on the crystal's structure and ground state.", "r²SCAN puts the magnetic metals Cr, Fe and Co too low in energy beside many of their compounds, so one that has been made can seem unstable, most of all where that element is among its competing phases.", "r²SCAN can give a metal moments that are too large, or that the real one lacks, and can choose the wrong order.", "r²SCAN's large moments on Cr made several metals' volumes over 5% too large in our tests."], "structure": {"cell": {"a": 8.714, "b": 5.463, "c": 4.635}, "sites": [["Cr", "4g", 0, 0.2484, 0], ["Cr", "4k", 0.25, 0.2468, 0.3495], ["Rh", "2c", 0, 0, 0.5], ["Rh", "2e", 0.25, 0, 0.8542], ["Rh", "2f", 0.25, 0.5, 0.8557], ["Pt", "2d", 0, 0.5, 0.5]], "relaxed_in": "r²SCAN", "starting_structure": "a calculated one from the Alexandria database"}, "values": {"mean_charges_e": {"Cr": 0.85, "Rh": -0.75, "Pt": -1.13}, "charges_of_unlike_sites_e": {"Rh1": -0.71, "Rh2": -0.82, "Rh3": -0.73}, "mean_basin_volumes_Å3": {"Cr": 10.3, "Rh": 16.7, "Pt": 18.9}}, "ground_state": {"method": "r²SCAN", "program": "our DFT code", "energy_above_hull_meV_per_atom": 28, "magnetic_order": "antiferromagnetic"}, "run_times": {"this_property": ["Our DFT code, r²SCAN single point with Bader charges (32 atoms, 224 k-points, spin-polarised): 3.0 min on 16 vCPUs (Intel Xeon)."]}}